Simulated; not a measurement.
{"formula": "La5Co2Te", "space_group": "I4/mcm", "property": "electric field gradients and quadrupole couplings", "method": {"name": "r²SCAN", "program": "dft", "known_error": "In our tests on 74 crystals, none a known magnet or with a U, 83 quadrupole couplings lay typically 10% from the measured ones, but small ones can be far off, and in four salts with nearly degenerate d orbitals Fe's Mössbauer splittings were mostly 1.6 to 3 times too large."}, "notes": ["The gradients are for atoms at rest. Vzz is the tensor's principal value of largest size. A coupling is the size of eQVzz/h, for the isotope's tabulated quadrupole moment Q (Stone, IAEA, INDC(NDS)-0833, 2021). A site's number counts its element's sites in the structure's order.", "Spin–orbit coupling is left out, which can move the gradients at and beside Te. In our tests it moved some heavy elements' by next to nothing, and Bi's in Bi₂Se₃ by over half.", "The gradients are those of the magnetic state, whose order, uneven filling of the orbitals or slight distortion can give a site a gradient or an asymmetry that the structure's symmetry forbids. Where it makes a site's atoms differ, the largest is given. An NQR line leaves out the hyperfine field of that order, which would split it.", "The remaining notes are on the crystal's structure and ground state.", "r²SCAN can give a metal moments that are too large, or that the real one lacks, and can choose the wrong order."], "caution": "Some of these results are doubtful; see the notes after them.", "structure": {"cell": {"a": 8.001, "c": 14.042}, "sites": [["La", "4c", 0, 0, 0], ["La", "16l", 0.1499, 0.6499, 0.1321], ["Co", "8h", 0.3313, 0.8313, 0], ["Te", "4a", 0, 0, 0.25]], "relaxed_in": "r²SCAN", "starting_structure": "a calculated one from the Alexandria database"}, "values": {"sites": {"La1": {"Vzz_1e21_V_per_m2": null}, "La2": {"Vzz_1e21_V_per_m2": 7.9, "asymmetry": 0.45, "isotope": "139La", "quadrupole_coupling_size_MHz": 39.3, "highest_NQR_line_MHz": 8.26}, "Co": {"Vzz_1e21_V_per_m2": 1.97, "asymmetry": 0.25, "Vzz_axis": "at right angles to c", "isotope": "59Co", "quadrupole_coupling_size_MHz": 20.0, "highest_NQR_line_MHz": 4.25}, "Te": {"Vzz_1e21_V_per_m2": 3.55, "asymmetry": 0.0}}}, "ground_state": {"method": "r²SCAN", "program": "dft", "energy_above_hull_meV_per_atom": 98, "magnetic_order": "ferrimagnetic", "kind_of_order_is_decided_in_this_method": false}, "notes_on_the_results": {"notes": ["In 10²¹ V/m², Vzz comes out as −0.21 (asymmetry 0.00) at La1. That isn't given as a value, since it changes much with the k-points.", "By Löwdin's projections, Co's d orbitals hold 7.91 electrons, and dxy + dx²−y² − (dxz + dyz)/2 − dz² is +0.07, with z along the axis of Vzz. These counts move charge from anions to cations, so they compare only between sites with like neighbours, and to about 0.03 electron. A positive imbalance makes Vzz more positive, but uneven p orbitals, which aren't counted, often outweigh it.", "At La2 and Te, a coarser mesh of k-points may change the gradient by up to a quarter, or by 0.04 × 10²¹ V/m² where it is small.", "The remaining notes are on the crystal's structure and ground state.", "The magnetic order is undecided, since the lowest states are too close to rank with confidence."]}, "run_times": {"this_property": ["r²SCAN single point with electric field gradients, 2 runs (16 atoms, spin-polarised): 96 s (200 k-points) and 4.0 min (432 k-points) on 16 vCPUs (Intel Xeon).", "r²SCAN single point (16 atoms, 200 k-points, spin-polarised): 1.7 min on 16 vCPUs (Intel Xeon).", "Together these used 2.0 vCPU-hours."]}}